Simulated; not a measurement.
{"formula": "V2O5", "space_group": "Pnma", "property": "quasiparticle band gap", "method": {"name": "G₀W₀ from r²SCAN with the DFT code's correction for the incomplete basis, without phonons or spin–orbit coupling", "program": "The DFT code, with the basis correction from", "known_error": "In our tests on 28 compounds of Ti, V or Cr, G₀W₀ from r²SCAN with the basis correction and the self-energy's diagonal alone missed 9 measured band gaps by 0.3 eV on average (by 6% in the median) and by 0.9 at worst, and was too wide in 7 and too narrow in 2. It lay from 0.27 eV below to 2.61 eV above the 19 measured optical gaps, which excitons can lower, and differed from them by 32% in the median. Spin–orbit coupling was included in 24 of those tests."}, "notes": ["Excitons absorb light below this gap: by some tens of meV in a covalent semiconductor, by up to several tenths of an eV in an oxide, and by 1 to 4 eV where molecular ions or separate groups, such as NO₂⁻ or VO₄³⁻, hold them.", "Coordinates of k are in the reciprocal axes of the conventional cell."], "caution": "The crystal's structure or ground state is in some doubt; see the notes after the results.", "structure": {"cell": {"a": 9.897, "b": 3.555, "c": 9.849}, "sites": [["V", "4c", 0.0703, 0.25, 0.1064], ["V", "4c", 0.374, 0.25, 0.0168], ["O", "4c", 0.0711, 0.25, 0.5372], ["O", "4c", 0.2441, 0.25, 0.1437], ["O", "4c", 0.2882, 0.25, 0.8826], ["O", "4c", 0.4359, 0.25, 0.544], ["O", "4c", 0.4955, 0.25, 0.2523]], "relaxed_in": "r²SCAN+rVV10", "starting_structure": "a calculated one from the Materials Project"}, "values": {"band_gap_eV": 3.46, "gap_type": "indirect", "valence_top_at": "near k = (0, 0.32, 0.45)", "conduction_bottom_at": "Γ", "least_direct_gap_eV": 3.6, "least_direct_gap_at": "Γ", "numerical_error_eV": 0.25, "quasiparticle_weight_at_valence_top": 0.72, "quasiparticle_weight_at_conduction_bottom": 0.72, "gap_between_the_same_states_in_r²SCAN_eV": 2.33, "gap_between_the_same_states_with_bare_exchange_eV": 14.9}, "measured": ["Measured on V2O5 (orthorhombic layered (Pmmn)): optical gap 2.3 eV (single crystal, 300 K, transmission EELS).", "Measured on V2O5 (orthorhombic, Pmmn): optical gap 2.2 eV (single crystal, optical absorption edge).", "Measured on V2O5 (orthorhombic Pmmn): optical gap 2.08 eV (powder, 300 K, UV-vis diffuse reflectance).", "Measured on V2O5 (Pmmn): smallest direct gap 2.3 eV (powder, diffuse reflectance)."], "ground_state": {"method": "r²SCAN+rVV10", "program": "dft", "energy_above_hull_meV_per_atom": 26, "band_gap_eV": 2.33, "magnetic_order": "none"}, "notes_on_the_results": {"notes": ["G₀W₀ starts from r²SCAN without rVV10, whose gap on this structure is 2.33 eV.", "On 20 k-points, with the screening and the empty bands cut off at 100 eV, G₀W₀'s gap is an unconverged 3.72 eV between the final edge states. Extrapolating the mesh, from 6 and 20 points, changes that by 0.00 eV. The DFT code's own correction for the incomplete basis, taken from two further runs on that finer mesh, one without it and one with it and with the program's own choice of bands and screening cutoff, changes it by −0.26 eV. An edge lies between the mesh's points, where the correction is interpolated. The numerical error is about ±0.25 eV, mostly from the basis. The basis's share of that error isn't measured for this crystal, but is taken as 40% of the correction, and at least 0.25 eV.", "The compact d levels of V converge very slowly with the basis in GW, so where they form a band edge, the gap rests on the DFT code's correction for that basis, and may be off by a few tenths of an eV. Its accuracy isn't established for V, where the error may be larger.", "As is usual, this G₀W₀ takes only the self-energy's diagonal, and linearises the quasiparticle equation. The weights Z are from the runs without the basis correction.", "The DFT code gives the quasiparticle levels and their correction for the basis, and our own scripts extrapolate them in k-points and interpolate them onto a denser mesh of k-points.", "The remaining notes are on the crystal's structure and ground state.", "The crystal lies 26 meV per atom above another structure of this formula, one from our own calculations in space group P4/n.", "Another structure of this formula, a measured one (COD 2020756) in space group Pmmn, lies 13 meV per atom below the crystal."]}, "run_times": {"this_property": ["G₀W₀@r²SCAN quasiparticle energies with their ground state (28 atoms, 6 k-points, 899 bands, 100 eV screening cutoff): 55 s on 4 vCPUs (AMD EPYC).", "G₀W₀@r²SCAN quasiparticle energies with their ground state (28 atoms, 20 k-points, 899 bands, 100 eV screening cutoff): 1.7 min on 16 vCPUs (AMD EPYC).", "r²SCAN+rVV10 single point with band energies (28 atoms, 32 k-points, bands at 9 k-points): 5 s on 16 vCPUs (AMD EPYC).", "G₀W₀@r²SCAN quasiparticle energies without the basis correction, with their ground state (28 atoms, 20 k-points, 899 bands, 100 eV screening cutoff): 2.8 min on 4 vCPUs (Intel Xeon).", "G₀W₀@r²SCAN quasiparticle energies with the basis correction, with their ground state (28 atoms, 20 k-points, 636 bands, 100 eV screening cutoff): 3.0 min on 4 vCPUs (Intel Xeon).", "Together these used 56 vCPU-minutes."]}}